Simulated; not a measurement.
{"formula": "Mg2CdO3", "space_group": "Cc", "property": "surface energy and band edges", "of": {"face": "(1 1 0)", "terminations": ["Cd, with O at 0.19 Å and Mg at 0.80 Å beneath it as cut", "O, with Cd at 0.19 Å and MgO at 0.98 Å beneath it as cut"]}, "method": {"name": "r²SCAN on a slab", "program": "dft"}, "notes": ["The slab's two sides differ, so its energy and stress are their means, and any pair of numbers is in the order of the terminations.", "The slab is bare and stoichiometric. A learned potential (PET-OMat) chose its cut.", "The remaining notes are on the crystal's structure and ground state.", "The gap of an oxide of Zn, Cd, In or tetravalent Sn in r²SCAN is often half the real one."], "caution": "Some of these results are doubtful; see the notes after them.", "structure": {"cell": {"a": 5.773, "b": 10.069, "c": 5.73, "beta": 108.78}, "sites": [["Mg", "4a", 0, 0.0827, 0], ["Mg", "4a", 0.0006, 0.2448, 0.4994], ["Cd", "4a", 0.0028, 0.4135, 0.0071], ["O", "4a", 0.3568, 0.0992, 0.1043], ["O", "4a", 0.362, 0.2666, 0.6335], ["O", "4a", 0.4041, 0.4187, 0.1359]], "relaxed_in": "r²SCAN", "starting_structure": "a calculated one from the Alexandria database", "slab": {"atoms": 60, "thickness_A": 24.0, "surface_cell": {"a": 5.73, "b": 5.8, "gamma": 99.2}}}, "values": {"mean_surface_energy_J_per_m2": null, "ionisation_energy_eV": null, "electron_affinity_eV": null}, "ground_state": {"method": "r²SCAN", "program": "dft", "energy_above_hull_meV_per_atom": 126, "magnetic_order": "none"}, "notes_on_the_results": {"notes": ["As cut, the slab has an electric field inside, from a polar cut or from charge that passes between its sides, and it wasn't relaxed. Another termination of this face needn't have one. Such a field tilts a slab's levels, and makes its energy depend on its thickness. So its figures are unreliable, and none is given as a value.", "The cut breaks 9.1 Cd–O (2.19 Å) and 6.1 Mg–O (1.96 to 1.99 Å) bonds per nm², for the two new faces together.", "The remaining notes are on the crystal's structure and ground state.", "Another structure of this formula, one from OQMD in space group P-3m1, lies 72 meV per atom below the crystal."], "on_the_method": {"known_error": "None applies, since it gives no value."}}, "run_times": {"this_property": ["The learned potential PET-OMat, first guess at the structure, which DFT may not use (12 atoms): 13 s on 4 vCPUs (AMD EPYC).", "The learned potential PET-OMat, screening and relaxations of candidate slabs, 5 runs (at most 128 atoms): from 58 s (1 face) to 6.2 min (14 faces) on 16 vCPUs (AMD EPYC), summing to 13 min.", "r²SCAN relaxation in a fixed cell, 4 runs (cell with vacuum): from 12 s (36 atoms, 9 k-points, 4 steps) to 59 s (120 atoms, 3 k-points, 4 steps) on 16 vCPUs (AMD EPYC), summing to 2.1 min.", "r²SCAN single point, 17 runs: from 15 s (36 atoms, 16 k-points, cell with vacuum) to 2.7 min (60 atoms, 100 k-points, cell with vacuum) on 16 vCPUs (AMD EPYC), summing to 17 min.", "r²SCAN single point, 6 runs: from 11 s (12 atoms, 80 k-points) to 27 s (36 atoms, 9 k-points, cell with vacuum) on 4 vCPUs (AMD EPYC), summing to 1.9 min.", "r²SCAN single point with band energies, 2 runs (cell with vacuum): 69 s (48 atoms, 16 k-points, bands at 38 k-points) and 4.0 min (120 atoms, 8 k-points, bands at 22 k-points) on 16 vCPUs (AMD EPYC).", "r²SCAN single point with band energies, 2 runs (12 atoms, bands at 1 k-point): 10 s (45 k-points) and 12 s (4×4×4 k-mesh) on 4 vCPUs (AMD EPYC).", "HSE06 single point (12 atoms, 4×4×4 k-mesh): 22 s on 16 vCPUs (AMD EPYC).", "HSE06 single point, 2 runs (cell with vacuum): 48 s (36 atoms, 9 k-points) and 2.4 min (84 atoms, 3 k-points) on 16 vCPUs (AMD EPYC).", "Together these used 11 vCPU-hours.", "These runs were for 7 cuts of its faces together."]}}